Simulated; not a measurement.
{"formula": "Re2SCl8", "space_group": "C2/m", "property": "magnetic ground state among collinear orders", "method": {"name": "r²SCAN+rVV10", "program": "dft", "known_error": "On insulators without a U in our tests, it told rightly whether a magnet has a net moment or is an antiferromagnet in 124 of 135, missed measured ordered moments by 0.4 μB on average, and gave an order to 9 of 22 that really have none. Its competing phases and elements may have used any of our builds. Put on one zero, their energies agreed within 0.13 meV per atom in nine of ten, but about one magnetic run in fifty ended in another state."}, "notes": ["The values leave out spin–orbit coupling."], "caution": "Some of these results are doubtful; see the notes after them.", "values": {"magnetic_order": "none", "kind_of_order_is_decided_in_this_method": true, "net_moment_μB_per_formula_unit": 0.0}, "structure": {"cell": {"a": 7.592, "b": 10.521, "c": 7.393, "beta": 90.49}, "sites": [["Re", "4i", 0.1016, 0, 0.2641], ["S", "2a", 0, 0, 0], ["Cl", "4i", 0.1895, 0, 0.5958], ["Cl", "4i", 0.3916, 0, 0.2039], ["Cl", "8j", 0.0934, 0.2164, 0.2998]], "relaxed_in": "r²SCAN+rVV10", "starting_structure": "a calculated one from the Alexandria database"}, "ground_state": {"method": "r²SCAN+rVV10", "program": "dft", "energy_above_hull_meV_per_atom": 82}, "notes_on_the_results": {"notes": ["No lower state came from starting with parallel or opposed spins. The first, coarse run had moments, which died in the relaxation.", "In r²SCAN+rVV10, a gap as narrow as this crystal's is often half the real one, or less."]}}